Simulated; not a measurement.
{"material": "amorphous In₅₁Ga₃₂Al₁₇ oxide", "nominal_atomic_percent": {"Al": 6.8, "Ga": 12.8, "In": 20.4, "O": 60.0}, "how_its_cells_were_made": "The learned potential PET-MAD-S 1.6 cooled 6 melts of about 100 atoms (starting temperature 3200 to 3600 K) at 71 to 79 K/ps, with its pressure corrected to DFT's, to 45% of their starting temperature, and then to 300 K in a few ps. VASP, in r²SCAN+rVV10 without spin, then relaxed each glass's atoms and volume at 0 K. Springs kept the hot anions from pairing. So fast a quench leaves more disorder than a real glass has, and the composition may really crystallise or unmix.", "cell": "Number 3 of 5. One cell's values scatter about the glass's.", "atoms_in_the_cell": {"Al": 7, "Ga": 13, "In": 20, "O": 60}, "structure": {"method": "A learned potential's quench, last relaxed in r²SCAN+rVV10 by our DFT code.", "cubic_cell_side_angstrom": 10.644, "positions_angstrom": {"Al": [[0.73, 5.19, 1.11], [6.51, 8.87, 2.17], [8.61, 7.2, 7.82], [8.19, 4.97, 5.2], [6.7, 4.39, 2.5], [3.63, 8.03, 1.53], [2.36, 6.84, 3.87]], "Ga": [[5.47, 4.64, 10.33], [2.91, 6.44, 9.64], [9.12, 2.68, 1.96], [0.73, 8.92, 1.99], [8.6, 4.82, 10.42], [5.08, 5.21, 4.97], [10.39, 7.62, 5.72], [5.38, 1.2, 9.27], [0.22, 4.98, 4.42], [5.92, 1.39, 1.97], [3.65, 2.07, 4.56], [1.33, 1.42, 2.29], [3.78, 4.05, 7.51]], "In": [[6.42, 1.78, 5.29], [3.31, 4.38, 2.37], [2.12, 1.42, 7.21], [7.28, 10.08, 7.42], [2.92, 2.51, 10.29], [0.53, 4.81, 7.94], [8.72, 6.85, 2.62], [8.87, 10.06, 3.54], [8.3, 10.15, 0.13], [10.52, 1.96, 9.69], [7.81, 2.95, 8.01], [5.98, 6.3, 7.46], [9.76, 2.28, 5.11], [1.49, 9.97, 4.82], [2.51, 9.89, 9.73], [2.76, 7.44, 6.72], [10.23, 10.07, 7.49], [10.38, 7.55, 10.08], [4.65, 9.57, 4.57], [5.66, 8.32, 9.84]], "O": [[9.41, 6.28, 4.63], [7.07, 3.95, 9.78], [10.36, 6.73, 7.5], [9.61, 9.44, 1.68], [0.99, 0.33, 8.68], [1.08, 8.84, 6.62], [1.07, 5.89, 9.98], [6.48, 10.35, 9.45], [7.76, 5.37, 1.49], [9.98, 4.0, 0.87], [9.29, 3.95, 3.77], [6.11, 1.8, 7.67], [3.56, 6.47, 0.72], [7.59, 8.35, 3.45], [2.53, 2.53, 3.18], [3.06, 2.97, 6.22], [5.36, 4.47, 6.71], [7.25, 2.7, 2.39], [6.78, 5.26, 4.08], [2.97, 8.38, 4.8], [2.68, 5.54, 7.87], [3.19, 0.46, 5.46], [7.89, 5.86, 6.77], [5.07, 3.31, 4.34], [2.11, 4.03, 0.79], [7.1, 8.23, 0.67], [8.98, 1.51, 0.37], [1.72, 10.36, 2.78], [4.12, 9.23, 0.31], [5.98, 10.36, 5.89], [0.43, 0.85, 5.94], [3.59, 0.86, 8.84], [5.05, 0.9, 3.57], [1.29, 5.29, 2.92], [5.17, 6.24, 9.4], [4.9, 8.5, 2.72], [4.98, 1.71, 0.41], [4.31, 3.64, 9.24], [1.32, 6.45, 5.26], [8.9, 8.65, 6.58], [1.52, 2.98, 8.64], [10.51, 8.77, 4.11], [10.25, 1.59, 2.98], [4.75, 6.93, 5.96], [9.3, 9.11, 9.21], [8.26, 0.83, 4.84], [6.9, 8.05, 8.11], [10.37, 6.73, 1.41], [1.23, 8.78, 0.19], [7.03, 10.56, 1.94], [5.23, 4.35, 1.5], [2.16, 7.81, 2.45], [3.76, 5.76, 3.8], [7.9, 3.28, 5.92], [9.54, 3.73, 8.88], [3.18, 8.08, 8.69], [8.69, 6.4, 9.5], [0.15, 3.96, 5.98], [1.47, 1.29, 0.47], [8.78, 0.95, 7.91]]}}, "density": {"method": "The volume that VASP's r²SCAN+rVV10 gave after the learned potential's quench.", "known_error": "It was 4% from the measured density (root mean square) in 45 oxide glasses and dense films.", "g_per_cm3": 5.99}, "thermal_conductivity": {"method": "Calculated by the harmonic theory of Allen and Feldman, in r²SCAN+rVV10 without spin, by our plane-wave PAW DFT code. That relaxed the cell's atoms again at its volume, to 0.003 eV/Å, and found its force constants by perturbation theory, at 500 eV and Γ. They were interpolated to 4×4×4 wavevectors, with the long-ranged forces of the Born charges. A mode's diffusivity sums its couplings to the others by the heat flux, and we gave that sum's delta function a Gaussian's standard deviation of 1.1 meV, which is four spacings of the lower half of the modes. The modes have Bose–Einstein statistics, and the structure is frozen at every temperature. Anharmonicity, the long free paths of sound waves, any electrons' heat and a film's interfaces are left out.", "known_error": "It usually reads low, and it failed its check on films. For about 55 bulk oxide glasses at room temperature, it gave a median 0.8 of the measured value, and 0.65 to 1.1 for eight in ten. About a quarter of those were measured as diffusivities, which we multiplied by our own heat capacities. For 19 oxide and nitride films the median was 0.8 too, but that range was 0.5 to 1.6, and it predicted the changes between one laboratory's films no better than assuming none. In–Zn and In–Ga–Zn oxides read 0.45 to 0.75, and no oxide of Hf or Zr could be checked. Other temperatures are nearly unchecked, and the cold values can be much lower still, as Si₃N₄'s was at 100 K.", "at_300_k_w_per_m_k": 0.869, "along_x_y_and_z_at_300_k_w_per_m_k": [0.848, 0.884, 0.874], "by_temperature_w_per_m_k": {"100 K": 0.453, "150 K": 0.615, "200 K": 0.73, "250 K": 0.812, "300 K": 0.869, "400 K": 0.939, "500 K": 0.978, "600 K": 1.0}}, "dielectric_response": {"method": "Perturbation theory in r²SCAN+rVV10 by our DFT code, on a shifted 2×2×2 mesh, with the ions' part from the harmonic modes at Γ. One soft mode can dominate that part in a cell.", "known_error": "These weren't themselves checked against measurements. In 356 oxide cells both constants were a median 2% above those of a method in VASP, whose static constant erred by about 25% against measured oxides. That one was 1.6 to 1.8 times too high for five of nine films with much La or Zr, and only 0.4 to 0.6 of the four highest measured constants, those of Nb₂O₅, SrTa₂O₆, LaLuO₃ and a bismuth borate.", "electronic_dielectric_constant": 3.95, "static_dielectric_constant": 17.9, "mean_born_charges_e": {"Al": 2.9, "Ga": 3.03, "In": 3.24, "O": -2.07}}, "notes_on_the_results": {"remarks": ["One melt gave no relaxation. The relaxation stalled."]}, "run_times": ["r²SCAN+rVV10 relaxation, perturbation theory with a field and Allen–Feldman sums in our DFT code (100 atoms): 577 s on 16 vCPUs (AMD EPYC)."]}